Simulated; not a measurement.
{"case": "H as an interstitial at the interface of NiSi(100) on Si(111)", "method": "The results below are calculated by density functional theory, and not measured. Each follows the name of its functional. The learned potential PET-MAD relaxed 289 starting structures. From its lowest, the roomiest holes and displacements of the best, r²SCAN in our DFT code (PAW, 500 eV, Gaussian smearing of 0.1 eV) relaxed 36 to 0.02 eV/Å on a shifted 3×2 k-mesh, and gave the listed sites' values on 6×4. The slab has a dipole correction. Its two ends are held, at the distance that PET-MAD's relaxation or else the clean cell gave, unless r²SCAN's stress across it was over 0.3 GPa and so reset that. HSE06, also in our DFT code, ran on the whole cell at r²SCAN's structures. Its value is its difference from r²SCAN on 3×2, added to r²SCAN's. Taking that on 2×1 instead moves the energies and shifts that are given by up to 0.07 eV. For 5 of HSE06's sites our DFT code warned that a state with a gap or unpaired electrons might lie lower, which wasn't pursued. Band edges are the bulk crystal's in the same functional, placed in the cell by the potential at its atoms. For the lower density, only each region's lowest site, and any undistorted rival of a distorted one, were relaxed again by r²SCAN in a wider cell, with spin where they had it and values on 3×3. The meshes leave a change of under about 0.03 eV between the densities unresolved. A site has spin only where a moment is given. Nothing has spin–orbit coupling.", "check_against_measurements": "This method failed its check against measurements: r²SCAN missed 14 segregation and partition energies at silicides and germanides by 0.46 eV (root mean square), against 0.28 eV for guessing zero, though nearly all of those rest on one study each and about half weren't at equilibrium. Its shifts at the lowest site missed 22 measured changes in the effective barrier, mostly at unknown densities of dopant, by 0.26 eV, against 0.29 eV for guessing no change, and had the right sign for only 11 of the 15 that were 0.1 eV or more. No measurement tested the segregation energy from the semiconductor's interior, which site is lowest, the barriers themselves, or any value in HSE06 or at the lower density.", "numerical_checks": "In 24 cases at contacts, r²SCAN single points in VASP came within 0.08 eV of our DFT code's for one segregation energy each and any shift, and a finer k-mesh moved those by up to 0.04 eV. A longer search found no lower site for that energy but for a form of Se in Si that only a dense sheet can take. A slab thinner by a fifth moved four dopants' energies at one contact by up to 0.07 eV from the semiconductor's interior and 0.13 eV from the metal's.", "limits": "This is one ordered interface at 0 K, with one dopant atom in each cell. It has no steps, dislocations, vacancies, clusters or second phases, which can dominate a real sample, and nothing tests whether so much of the dopant would dissolve.", "interface": "Calculated figures here are r²SCAN's, unless another method is named. NiSi (MnP type, space group Pnma, with a = 5.11, b = 3.35 and c = 5.57 Å before straining) is laid with its (100) face on Si(111), and its [0 0 1] direction along the semiconductor's [1 −1 0]. The semiconductor has r²SCAN's own lattice, and the contact is strained to fit it, by +3.7% along that direction and −0.4% across it. That leaves it under a mean tension of 3.4 GPa, which a relaxed film lacks. That stress lowers a dopant's energy inside the contact by about 0.11 eV for each 5 Å³ that it adds, and does the opposite for one that shrinks the crystal. This orientation was picked because it fits a small cell, and needn't be the one in which a real film grows. The Si ends in a plane of 4 Si (a whole one has 6). The next plane has 6 Ni, and the one over it 4 Si. The bonds from the semiconductor to the contact, up to 1.2 times the sum of the covalent radii, are 22 Si–Ni of 2.15 to 2.81 Å and 8 Si–Si of 2.48 to 2.66 Å. The slab has 29 Å of the semiconductor under 15 Å of the contact. The contact's far face is held on the strained crystal's sites, and is bare. Hydrogen closes every bond of the semiconductor's far face. The learned potential PET-MAD searched over where each crystal ends and how the two lie, with single atoms of Ni and Si added or removed, and r²SCAN relaxed 10 of its lowest structures. The lowest of those was taken. Short anneals with that potential then found no lower arrangement of the same atoms. The search may have missed a lower structure, and kept only abrupt ones, so any mixing or further reaction of the two crystals is left out. The structure wasn't compared with a measured one.", "definitions": "The segregation energy is that of the cell with H on the lowest site found at the interface, less that with it on the lowest found in one side's interior, both as an interstitial. It is negative where the dopant prefers the interface, which reaches from about 2.2 Å under the boundary to 3.5 Å over it. The boundary is the height at which Si, below, meets NiSi. The energies in sites count from that lowest site at the interface. Every cell is neutral and has one dopant, so in an interior too the dopants form a sheet. Its carriers can pass to the other side, 1 to 2 nm away, so that reference isn't a bulk crystal's at a set Fermi level. The shift is the doped cell's barrier for electrons less the clean cell's, from the electrostatic potential at the deep atoms of each side, so that it includes any band bending in the first 1 to 2 nm. The barrier for holes changes by as much the other way. A barrier lies between the Fermi level and a band edge of bulk Si, and is negative where the Fermi level is in that band. H was also tried in place of Ni or Si, with DFT only where the potential put that near the lowest. Sites that replace different atoms are compared at the chemical potentials that the crystals Si and NiSi set.", "warnings": ["In r²SCAN the fit leaves NiSi under a mean tension of 3.4 GPa, which can move a misfitting dopant's energy there by tenths of an eV from a relaxed film's."], "dopant_density_in_1e14_per_cm2": 1.3, "segregation_energy_eV": {"from the interior of Si": {"r2SCAN": -1.26, "HSE06": -1.44}, "from the interior of NiSi": {"r2SCAN": -0.54, "HSE06": -0.56}}, "electron_barrier_shift_eV": {"r2SCAN": 0.0, "HSE06": 0.0}, "lowest_site_at_the_interface": {"relaxed_in": "r2SCAN", "place": "the interface", "sort": "as an interstitial", "height_over_the_boundary_A": -2.1, "neighbours": "1 Si at 1.51 Å"}, "partition_energy_eV": {"inside NiSi less inside Si": {"r2SCAN": -0.72, "HSE06": -0.88}}, "barriers_eV": {"r2SCAN": {"clean": {"for electrons": 0.28, "for holes": 0.49}, "doped": {"for electrons": 0.28, "for holes": 0.49}}, "HSE06": {"clean": {"for electrons": 0.46, "for holes": 0.69}, "doped": {"for electrons": 0.46, "for holes": 0.69}}}, "at_a_lower_density_in_r2SCAN": {"dopant_density_in_1e14_per_cm2": 0.65, "segregation_energy_eV": {"from the interior of Si": -1.28, "from the interior of NiSi": -0.54}, "electron_barrier_shift_eV": 0.0, "neighbours_at_the_interface": "1 Si at 1.51 Å"}, "over_all_sorts_of_site_in_r2SCAN": {"lowest_sort": {"at the interface": "in place of Si", "inside Si": "as an interstitial", "inside NiSi": "as an interstitial"}, "segregation_energy_eV": {"from the interior of Si": -1.33, "from the interior of NiSi": -0.61}, "electron_barrier_shift_eV": 0.18}, "sites": [{"relaxed_in": "r2SCAN", "place": "the interior of Si", "sort": "as an interstitial", "height_over_the_boundary_A": -16.3, "neighbours": "2 Si at 1.61 Å", "counts_as_the_interface": false, "energy_eV": {"r2SCAN": 1.26, "HSE06": 1.44}, "raises_the_upper_ends_levels_against_the_lowers_by_eV": {"r2SCAN": 0.29}}, {"relaxed_in": "r2SCAN", "place": "the interior of Si", "sort": "as an interstitial", "height_over_the_boundary_A": -14.7, "neighbours": "2 Si at 1.61 to 1.62 Å", "counts_as_the_interface": false, "energy_eV": {"r2SCAN": 1.27}, "raises_the_upper_ends_levels_against_the_lowers_by_eV": {"r2SCAN": 0.24}}, {"relaxed_in": "r2SCAN", "place": "the interface", "sort": "as an interstitial", "height_over_the_boundary_A": -2.1, "neighbours": "1 Si at 1.52 Å", "counts_as_the_interface": true, "energy_eV": {"r2SCAN": 0.07, "HSE06": 0.13}, "electron_barrier_shift_eV": {"r2SCAN": 0.03, "HSE06": 0.0}}, {"relaxed_in": "r2SCAN", "place": "the interface", "sort": "as an interstitial", "height_over_the_boundary_A": -2.1, "neighbours": "1 Si at 1.51 Å", "counts_as_the_interface": true, "energy_eV": {"r2SCAN": 0.0, "HSE06": 0.0}, "electron_barrier_shift_eV": {"r2SCAN": 0.0, "HSE06": 0.0}}, {"relaxed_in": "r2SCAN", "place": "the interface", "sort": "as an interstitial", "height_over_the_boundary_A": -1.6, "neighbours": "1 Si at 1.53 Å", "counts_as_the_interface": true, "energy_eV": {"r2SCAN": 0.19}, "electron_barrier_shift_eV": {"r2SCAN": 0.13}}, {"relaxed_in": "r2SCAN", "place": "the second atomic layer of Si", "sort": "in place of Si", "height_over_the_boundary_A": -0.2, "neighbours": "2 Ni at 1.61 Å", "replaces_atom": 112, "moved_off_that_site_A": 1.2, "largest_move_of_another_atom_A": 0.6, "counts_as_the_interface": true, "energy_eV": {"r2SCAN": -0.07, "HSE06": 0.04}, "electron_barrier_shift_eV": {"r2SCAN": 0.18, "HSE06": 0.16}}, {"relaxed_in": "r2SCAN", "place": "the interface", "sort": "as an interstitial", "height_over_the_boundary_A": 1.4, "neighbours": "1 Ni at 1.59 Å and 1 Si at 1.65 Å", "counts_as_the_interface": true, "energy_eV": {"r2SCAN": 0.26}, "electron_barrier_shift_eV": {"r2SCAN": 0.01}}, {"relaxed_in": "r2SCAN", "place": "the interior of NiSi", "sort": "as an interstitial", "height_over_the_boundary_A": 8.0, "neighbours": "3 Ni at 1.68 to 1.76 Å", "counts_as_the_interface": false, "energy_eV": {"r2SCAN": 0.57}}, {"relaxed_in": "r2SCAN", "place": "the interior of NiSi", "sort": "as an interstitial", "height_over_the_boundary_A": 10.7, "neighbours": "3 Ni at 1.68 to 1.76 Å", "counts_as_the_interface": false, "energy_eV": {"r2SCAN": 0.54, "HSE06": 0.56}}], "change_in_an_electrons_potential_energy": {"about": "In r²SCAN, with the dopant on that lowest site: the median over the other atoms in slices of 4 Å, against the deep atoms of Si.", "height_over_the_boundary_A": [-29, -26, -23, -19, -14, -10, -6, -2, 2, 6, 10, 14], "eV": [0.0, 0.0, 0.0, 0.0, 0.0, 0.0, 0.0, 0.0, -0.03, -0.01, -0.01, 0.0]}, "structures": {"about": "Cartesian positions in Å, both relaxed in r²SCAN. The doped one has the lowest site at the interface, and began from PET-MAD's relaxed structure. Atoms count from 1.", "cell": [[0.0, 6.6678, 0.0], [-11.5489, 0.0, 0.0], [0.0, 0.0, 59.4635]], "boundary_z": 37.25, "held_atoms": [1, 2, 8, 9, 15, 16, 22, 23, 29, 30, 36, 37, 43, 44, 45, 46, 47, 48, 172, 176, 177, 178, 188, 192, 193, 194, 204, 208, 209, 210, 220, 224, 225, 226], "clean": ["Si -1.926 3.336 7.995", "Si -0.001 4.447 8.755", "Si 0.000 4.446 11.110", "Si -9.624 5.557 11.896", "Si -9.624 5.556 14.252", "Si -7.699 -0.001 15.038", "Si -7.698 -0.002 17.395", "Si -3.851 0.001 7.995", "Si -1.926 1.113 8.755", "Si -1.925 1.112 11.109", "Si 0.000 2.223 11.896", "Si 0.001 2.222 14.252", "Si -9.623 3.333 15.038", "Si -9.623 3.333 17.395", "Si -9.625 3.336 7.995", "Si -7.700 4.447 8.755", "Si -7.699 4.446 11.110", "Si -5.774 5.557 11.896", "Si -5.774 5.556 14.252", "Si -3.849 -0.001 15.038", "Si -3.848 -0.001 17.395", "Si -0.001 0.001 7.995", "Si -9.625 1.113 8.754", "Si -9.624 1.112 11.109", "Si -7.699 2.223 11.896", "Si -7.699 2.222 14.253", "Si -5.774 3.333 15.038", "Si -5.773 3.333 17.395", "Si -5.776 3.336 7.995", "Si -3.851 4.446 8.755", "Si -3.850 4.446 11.110", "Si -1.925 5.557 11.896", "Si -1.924 5.556 14.253", "Si 0.001 -0.001 15.039", "Si 0.001 -0.001 17.396", "Si -7.700 0.001 7.995", "Si -5.776 1.113 8.754", "Si -5.775 1.112 11.109", "Si -3.850 2.223 11.896", "Si -3.849 2.222 14.252", "Si -1.924 3.333 15.038", "Si -1.923 3.332 17.395", "H -1.925 3.336 6.500", "H -3.851 0.001 6.500", "H -9.625 3.336 6.500", "H -0.001 0.001 6.500", "H -5.775 3.336 6.500", "H -7.700 0.001 6.500", "Si -5.773 1.109 18.181", "Si -5.772 1.109 20.538", "Si -3.848 2.220 21.323", "Si -3.848 2.220 23.680", "Si -1.922 3.327 24.465", "Si -1.921 3.324 26.821", "Si 0.000 4.438 27.602", "Si -0.004 4.434 29.955", "Si -9.640 5.555 30.729", "Si -7.698 4.443 18.182", "Si -7.697 4.443 20.540", "Si -5.771 5.554 21.324", "Si -5.770 5.553 23.682", "Si -3.845 -0.002 24.468", "Si -3.843 -0.001 26.825", "Si -1.919 1.106 27.626", "Si -1.918 1.105 29.992", "Si -11.525 2.216 30.754", "Si -1.923 1.110 18.182", "Si -1.922 1.109 20.540", "Si 0.003 2.220 21.324", "Si 0.005 2.219 23.682", "Si -9.619 3.332 24.468", "Si -9.617 3.333 26.825", "Si -7.693 4.440 27.626", "Si -7.692 4.438 29.992", "Si -5.751 5.550 30.754", "Si -3.848 4.444 18.181", "Si -3.847 4.443 20.538", "Si -1.922 5.553 21.325", "Si -1.921 5.552 23.683", "Si 0.003 -0.003 24.470", "Si 0.004 -0.003 26.828", "Si -9.615 1.109 27.602", "Si -9.611 1.109 29.956", "Si -7.690 2.209 30.774", "Si -9.622 1.110 18.181", "Si -9.621 1.109 20.538", "Si -7.697 2.220 21.325", "Si -7.696 2.219 23.683", "Si -5.772 3.331 24.470", "Si -5.771 3.331 26.828", "Si -3.840 4.443 27.602", "Si -3.836 4.443 29.956", "Si -1.916 5.542 30.774", "Si 0.001 4.443 18.181", "Si 0.002 4.443 20.538", "Si -9.623 5.554 21.323", "Si -9.622 5.554 23.680", "Si -7.696 6.661 24.465", "Si -7.695 6.658 26.821", "Si -5.774 1.105 27.602", "Si -5.779 1.100 29.955", "Si -3.865 2.221 30.729", "Si -5.723 5.563 33.114", "Si -3.809 0.041 33.926", "Si -3.752 0.102 36.298", "Si -1.905 5.570 33.146", "Si -11.536 0.029 33.949", "Si -0.270 6.629 36.321", "Si -9.557 1.092 36.722", "Si -3.871 2.226 33.078", "Si -1.921 3.293 33.814", "Si -2.035 2.797 36.078", "Si -0.111 4.288 36.748", "Ni -4.299 2.377 37.747", "Ni -4.572 5.535 40.180", "Ni -4.883 6.060 42.744", "Ni -4.939 2.685 40.264", "Si -5.640 4.165 38.643", "Si -2.778 2.322 39.476", "Si -3.789 4.122 41.840", "Si -6.638 5.790 41.185", "Ni -4.554 2.147 42.814", "Ni -7.732 4.339 37.552", "Ni -7.701 0.414 38.001", "Ni -7.431 3.785 40.186", "Ni -7.772 4.379 42.744", "Ni -7.734 1.077 40.351", "Si -8.592 2.424 38.637", "Si -5.672 0.736 39.204", "Si -6.658 2.459 41.898", "Si -9.557 4.107 41.176", "Ni -7.460 0.475 42.821", "Si -11.497 2.229 33.114", "Si -9.583 3.375 33.926", "Si -9.526 3.436 36.298", "Si -7.679 2.236 33.146", "Si -5.762 3.363 33.949", "Si -6.045 3.295 36.321", "Si -3.783 4.426 36.722", "Si -9.645 5.560 33.078", "Si -7.696 6.626 33.814", "Si -7.810 6.131 36.078", "Si -5.885 0.954 36.748", "Ni -10.074 5.711 37.747", "Ni -10.347 2.201 40.180", "Ni -10.658 2.727 42.744", "Ni -10.714 6.019 40.264", "Si -11.414 0.832 38.643", "Si -8.553 5.656 39.475", "Si -9.564 0.789 41.840", "Si -0.864 2.457 41.185", "Ni -10.329 5.480 42.814", "Ni -1.957 1.005 37.552", "Ni -1.926 3.748 38.001", "Ni -1.656 0.451 40.186", "Ni -1.997 1.046 42.744", "Ni -1.960 4.411 40.351", "Si -2.818 5.757 38.637", "Si -11.446 4.070 39.204", "Si -0.883 5.793 41.898", "Si -3.782 0.774 41.176", "Ni -1.685 3.809 42.821", "Ni -7.444 3.816 45.297", "Ni -7.772 4.391 47.810", "Ni -7.776 1.056 45.346", "Si -8.560 2.419 43.704", "Si -5.678 0.750 44.392", "Si -6.656 2.450 46.931", "Si -9.545 4.122 46.233", "Ni -7.448 0.480 47.877", "Ni -7.434 3.799 50.319", "Ni -7.769 4.382 52.898", "Ni -7.778 1.063 50.393", "Si -8.561 2.415 48.752", "Si -5.670 0.744 49.481", "Si -6.653 2.451 52.013", "Si -9.540 4.118 51.316", "Ni -7.439 0.478 52.964", "Ni -4.559 5.482 45.276", "Ni -4.886 6.061 47.808", "Ni -4.886 2.722 45.352", "Si -5.673 4.082 43.699", "Si -2.786 2.410 44.392", "Si -3.771 4.124 46.928", "Si -6.659 5.791 46.233", "Ni -4.556 2.151 47.876", "Ni -4.547 5.467 50.323", "Ni -4.881 6.049 52.898", "Ni -4.890 2.730 50.392", "Si -5.669 4.084 48.750", "Si -2.783 2.410 49.483", "Si -3.766 4.118 52.013", "Si -6.653 5.785 51.316", "Ni -4.552 2.145 52.964", "Ni -10.333 2.148 45.276", "Ni -10.661 2.727 47.808", "Ni -10.661 6.056 45.352", "Si -11.448 0.748 43.699", "Si -8.561 5.744 44.392", "Si -9.546 0.790 46.928", "Si -0.884 2.457 46.233", "Ni -10.331 5.485 47.876", "Ni -10.322 2.133 50.323", "Ni -10.656 2.715 52.898", "Ni -10.665 6.064 50.392", "Si -11.443 0.750 48.750", "Si -8.557 5.744 49.483", "Si -9.540 0.784 52.013", "Si -0.879 2.451 51.316", "Ni -10.326 5.479 52.964", "Ni -1.670 0.482 45.297", "Ni -1.997 1.058 47.810", "Ni -2.001 4.390 45.346", "Si -2.786 5.753 43.704", "Si -11.452 4.084 44.392", "Si -0.882 5.784 46.931", "Si -3.770 0.788 46.233", "Ni -1.674 3.814 47.878", "Ni -1.659 0.465 50.319", "Ni -1.994 1.048 52.898", "Ni -2.004 4.397 50.393", "Si -2.786 5.749 48.752", "Si -11.445 4.078 49.481", "Si -0.879 5.785 52.013", "Si -3.766 0.784 51.316", "Ni -1.665 3.812 52.964"], "doped": ["Si -1.926 3.336 7.981", "Si -0.001 4.447 8.741", "Si 0.005 4.443 11.096", "Si -9.619 5.554 11.884", "Si -9.614 5.551 14.241", "Si -7.689 -0.006 15.028", "Si -7.684 -0.009 17.386", "Si -3.851 0.001 7.981", "Si -1.926 1.113 8.740", "Si -1.920 1.110 11.096", "Si 0.005 2.220 11.883", "Si 0.010 2.217 14.241", "Si -9.614 3.328 15.028", "Si -9.609 3.325 17.386", "Si -9.625 3.336 7.981", "Si -7.700 4.447 8.741", "Si -7.695 4.443 11.096", "Si -5.769 5.554 11.884", "Si -5.765 5.551 14.241", "Si -3.839 -0.006 15.028", "Si -3.835 -0.009 17.386", "Si -0.001 0.001 7.981", "Si -9.625 1.113 8.740", "Si -9.619 1.110 11.096", "Si -7.694 2.220 11.884", "Si -7.690 2.217 14.241", "Si -5.764 3.328 15.028", "Si -5.760 3.325 17.386", "Si -5.775 3.336 7.981", "Si -3.851 4.446 8.741", "Si -3.845 4.443 11.096", "Si -1.920 5.554 11.884", "Si -1.915 5.551 14.241", "Si 0.010 -0.006 15.028", "Si 0.015 -0.009 17.386", "Si -7.700 0.001 7.981", "Si -5.776 1.113 8.740", "Si -5.770 1.110 11.096", "Si -3.844 2.220 11.884", "Si -3.840 2.217 14.241", "Si -1.914 3.328 15.028", "Si -1.910 3.325 17.386", "H -1.925 3.336 6.486", "H -3.851 0.001 6.486", "H -9.625 3.336 6.486", "H -0.001 0.001 6.486", "H -5.775 3.336 6.486", "H -7.700 0.001 6.486", "Si -5.759 1.102 18.173", "Si -5.755 1.099 20.531", "Si -3.830 2.209 21.317", "Si -3.826 2.206 23.675", "Si -1.900 3.314 24.462", "Si -1.896 3.308 26.819", "Si 0.024 4.425 27.598", "Si 0.023 4.420 29.951", "Si -9.608 5.537 30.719", "Si -7.684 4.436 18.174", "Si -7.679 4.433 20.532", "Si -5.752 5.543 21.317", "Si -5.746 5.539 23.674", "Si -3.822 -0.016 24.465", "Si -3.817 -0.019 26.825", "Si -1.895 1.089 27.627", "Si -1.892 1.086 29.995", "Si -11.486 2.195 30.725", "Si -1.909 1.102 18.174", "Si -1.904 1.099 20.533", "Si 0.022 2.210 21.318", "Si 0.027 2.208 23.677", "Si -9.596 3.321 24.464", "Si -9.590 3.320 26.823", "Si -7.664 4.425 27.624", "Si -7.657 4.424 29.992", "Si -5.715 5.537 30.764", "Si -3.834 4.435 18.172", "Si -3.829 4.432 20.530", "Si -1.904 5.543 21.319", "Si -1.900 5.539 23.678", "Si 0.024 -0.015 24.464", "Si 0.028 -0.016 26.823", "Si -9.584 1.092 27.589", "Si -9.573 1.089 29.938", "Si -7.662 2.193 30.772", "Si -9.608 1.102 18.173", "Si -9.604 1.100 20.531", "Si -7.678 2.210 21.319", "Si -7.673 2.206 23.678", "Si -5.749 3.318 24.466", "Si -5.743 3.315 26.825", "Si -3.814 4.425 27.606", "Si -3.808 4.422 29.963", "Si -1.891 5.524 30.783", "Si 0.015 4.436 18.172", "Si 0.020 4.433 20.531", "Si -9.604 5.544 21.317", "Si -9.600 5.542 23.675", "Si -7.671 6.647 24.458", "Si -7.665 6.642 26.813", "Si -5.746 1.089 27.604", "Si -5.746 1.085 29.960", "Si -3.836 2.202 30.751", "Si -5.680 5.551 33.128", "Si -3.769 0.022 33.984", "Si -3.784 0.197 36.381", "Si -1.871 5.534 33.159", "Si -11.500 0.002 33.921", "Si -0.221 6.687 36.299", "Si -9.542 1.099 36.696", "Si -3.844 2.200 33.108", "Si -1.863 3.236 33.802", "Si -1.656 2.684 36.061", "Si -0.086 4.332 36.788", "Ni -4.342 2.467 37.762", "Ni -4.549 5.546 40.113", "Ni -4.889 6.069 42.719", "Ni -4.942 2.688 40.261", "Si -5.758 4.173 38.726", "Si -2.777 2.338 39.452", "Si -3.797 4.139 41.827", "Si -6.638 5.779 41.172", "Ni -4.555 2.153 42.802", "Ni -7.759 4.367 37.564", "Ni -7.718 0.417 38.011", "Ni -7.495 3.761 40.213", "Ni -7.775 4.383 42.752", "Ni -7.749 1.072 40.362", "Si -8.614 2.418 38.631", "Si -5.690 0.742 39.196", "Si -6.663 2.457 41.903", "Si -9.584 4.126 41.202", "Ni -7.459 0.476 42.820", "Si -11.448 2.196 33.073", "Si -9.556 3.355 33.924", "Si -9.504 3.450 36.303", "Si -7.652 2.220 33.144", "Si -5.749 3.350 33.958", "Si -6.061 3.360 36.337", "Si -3.800 4.429 36.633", "Si -9.606 5.535 33.067", "Si -7.663 6.609 33.806", "Si -7.764 6.155 36.075", "Si -5.924 1.026 36.760", "Ni -10.087 5.738 37.759", "Ni -10.348 2.219 40.195", "Ni -10.678 2.728 42.748", "Ni -10.727 6.025 40.282", "Si -11.395 0.846 38.680", "Si -8.572 5.665 39.491", "Si -9.574 0.792 41.855", "Si -0.879 2.469 41.174", "Ni -10.355 5.486 42.828", "Ni -1.907 1.029 37.572", "Ni -2.009 3.755 37.913", "Ni -1.657 0.460 40.176", "Ni -2.006 1.056 42.741", "Ni -1.985 4.419 40.310", "Si -2.787 5.785 38.571", "Si -11.477 4.078 39.215", "Si -0.906 5.797 41.890", "Si -3.777 0.784 41.163", "Ni -1.700 3.814 42.809", "Ni -7.447 3.822 45.294", "Ni -7.774 4.395 47.807", "Ni -7.779 1.058 45.343", "Si -8.570 2.423 43.705", "Si -5.678 0.754 44.383", "Si -6.663 2.453 46.927", "Si -9.550 4.123 46.233", "Ni -7.451 0.484 47.875", "Ni -7.434 3.800 50.319", "Ni -7.768 4.382 52.898", "Ni -7.779 1.066 50.392", "Si -8.565 2.417 48.750", "Si -5.673 0.745 49.481", "Si -6.653 2.451 52.013", "Si -9.540 4.118 51.316", "Ni -7.439 0.478 52.964", "Ni -4.566 5.485 45.281", "Ni -4.886 6.062 47.808", "Ni -4.889 2.727 45.348", "Si -5.670 4.090 43.689", "Si -2.791 2.416 44.391", "Si -3.776 4.124 46.930", "Si -6.662 5.796 46.231", "Ni -4.564 2.151 47.874", "Ni -4.548 5.466 50.320", "Ni -4.881 6.049 52.898", "Ni -4.893 2.731 50.390", "Si -5.673 4.086 48.750", "Si -2.786 2.410 49.483", "Si -3.766 4.118 52.013", "Si -6.653 5.785 51.316", "Ni -4.552 2.145 52.964", "Ni -10.342 2.149 45.275", "Ni -10.666 2.730 47.809", "Ni -10.669 6.058 45.353", "Si -11.463 0.750 43.701", "Si -8.570 5.749 44.391", "Si -9.551 0.793 46.927", "Si -0.890 2.460 46.236", "Ni -10.334 5.486 47.875", "Ni -10.322 2.134 50.324", "Ni -10.656 2.715 52.898", "Ni -10.666 6.066 50.392", "Si -11.446 0.752 48.750", "Si -8.559 5.746 49.482", "Si -9.540 0.784 52.013", "Si -0.879 2.451 51.316", "Ni -10.326 5.479 52.964", "Ni -1.678 0.484 45.297", "Ni -2.003 1.059 47.809", "Ni -2.012 4.395 45.347", "Si -2.797 5.757 43.699", "Si -11.467 4.084 44.397", "Si -0.887 5.786 46.933", "Si -3.778 0.792 46.229", "Ni -1.679 3.816 47.879", "Ni -1.661 0.466 50.319", "Ni -1.994 1.048 52.898", "Ni -2.005 4.397 50.392", "Si -2.787 5.750 48.753", "Si -11.446 4.080 49.481", "Si -0.879 5.785 52.013", "Si -3.766 0.784 51.316", "Ni -1.665 3.812 52.964", "H -3.363 4.339 35.191"]}, "run_times": ["r²SCAN relaxation in our DFT code, 37 runs (226 to 227 atoms): 290 to 783 s each on 16 vCPUs (AMD EPYC, Intel Xeon).", "search of the dopant's sites with the learned potential PET-MAD (226 atoms): 1,178 s on 16 vCPUs (AMD EPYC).", "r²SCAN single point in our DFT code, 24 runs (2 to 227 atoms): 3 to 819 s each on 16 vCPUs (AMD EPYC).", "r²SCAN relaxation in our DFT code, 6 runs (227 to 453 atoms): 624 to 939 s each on 32 vCPUs (AMD EPYC).", "run in our DFT code that needed a larger machine, 2 runs (227 atoms): 464 to 841 s each on 16 vCPUs (AMD EPYC).", "r²SCAN single point in our DFT code, 6 runs (227 to 453 atoms): 298 to 1,299 s each on 32 vCPUs (AMD EPYC).", "HSE06 single point in our DFT code, 6 runs (226 to 227 atoms): 388 to 539 s each on 32 vCPUs (AMD EPYC).", "HSE06 single point in our DFT code, 7 runs (2 to 227 atoms): 7 to 534 s each on 16 vCPUs (AMD EPYC).", "r²SCAN band edges of a bulk crystal in our DFT code, 2 runs (2 atoms): 5 s each on 16 vCPUs (AMD EPYC).", "HSE06 band edges of a bulk crystal in our DFT code (2 atoms): 7 s on 16 vCPUs (AMD EPYC)."]}